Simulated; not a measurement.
{"material": "amorphous SiO₂/largely crystalline HfO₂ with an oxide layer of 50% Ge and 50% Sr", "family": "dipole layers between amorphous silica and largely crystalline hafnia", "design": {"dopant": "Ge", "codopant": "Sr", "share": 50}, "added_cations_1e14_per_cm2": {"Ge": 3.63, "Sr": 3.63}, "method": "Learned potentials made this structure. NEP89 quenched the two films, and PET-MAD relaxed them, and then, with every mass set to 25 u, melted the middle of the stack at 5000 K, held it at 3200 K for 4.5 ps, cooled it to 1400 K in 9 ps and then to 100 K, and relaxed it. r²SCAN at 500 eV (PAW, Γ point, dipole correction) then relaxed it for up to 12 steps, towards 0.12 eV/Å. Atoms tagged 0 stayed where the potentials put them, and those tagged 2 moved as one body. The undoped stacks' and crystalline oxides' values were calculated beforehand in the DFT code, with the same PAW files. A threshold shift is the vacuum step of a blank, which is the same stack with a layer of HfO₂, less this stack's.", "check_against_measurements": "This method missed its check: for six elements, differences between mean shifts were 0.32 V off, where 0.25 was allowed and predicting no change gives 0.44. That supports a large change's direction, and not its size. The other quantities are unchecked. No measured shift was compared for Ge. Measured with Sr alone, in other stacks: the most negative of five caps of unknown dose (Kirsch et al., Applied Physics Letters, 2008), whose shifts were 0.25 to 0.6 V in size (Sivasubramani et al., VLSI Symposium 2007).", "limits": "There is no silicon channel, gate metal or fixed charge, and the layer was put at the interface by hand. The potentials have no explicit long-range electrostatics. PET-MAD's energies favour large dipoles more than r²SCAN's do, so it probably exaggerates differences between layers. The slab's free faces can set its gap. The melt's height is fixed by an assumed volume for each oxide, which the added thickness mostly repeats.", "note": "This is one small glass. Its step scatters from glass to glass by 0.6 to 1.2 V, depending on the layer, so only the mean of many is a prediction. A state's shares are as the DFT code divides it among the atoms, and another division would give other shares.", "zero_of_the_shifts": "The blank only adds HfO₂ to HfO₂, which should shift nothing, yet its vacuum step lies 0.26 ± 0.05 V from that of the stack with no layer, for an unknown cause. So the zero of these shifts is unsure by about that much, and those from the blank were mostly more negative than the measured ones.", "threshold_shift_of_all_cells_V": {"mean": -0.64, "standard_error": 0.074, "cells": 128, "mean_from_the_stack_with_no_layer": -0.375}, "r2SCAN": {"vacuum_step_hafnia_less_silica_eV": -1.949, "slab_gap_eV": 3.533, "highest_filled_state_shares": {"O": 0.93, "Si": 0.01, "Hf": 0.04, "Sr": 0.02, "Ge": 0.0}, "lowest_empty_state_shares": {"O": 0.45, "Si": 0.0, "Hf": 0.53, "Sr": 0.0, "Ge": 0.02}, "threshold_shift_V": 0.092, "largest_force_left_eV_per_angstrom": 0.061, "dopants": {"Ge": {"effective_coordination_number": 4.35, "oxygen_bond_angstrom": 1.799, "share_of_its_oxygens_on_Si": 0.18, "share_of_its_oxygens_on_Hf": 0.71}, "Sr": {"effective_coordination_number": 5.02, "oxygen_bond_angstrom": 2.502, "share_of_its_oxygens_on_Si": 0.47, "share_of_its_oxygens_on_Hf": 0.59}}, "Si_O_Si_bridges": 43, "oxygens_on_one_Si": 10, "O_O_bonds": 0}, "structure_from_the_learned_potentials": {"cell_angstrom": [10.5, 10.5, 29.0], "elements": "O O Si O Si O O O O O Si Si O O O O O O O Si O O Si O O O O O Si O O O O Si O Si O Si O O Si O O O Si O O O Si O Si Si Si Si Si O O O O O O O O O Si Si Si Si O Si O Si Hf O O O Hf Hf O O O O O O Hf Hf O O O O O O O O O O O O O O O Hf Hf O O Hf Hf O O Hf Hf O O O Hf O O Hf Hf Hf O Hf O O O O O Hf O O Hf Hf O Hf O O O O Hf Hf O O Hf Hf Sr Sr O Sr O Ge O O Ge O O O Ge Ge Sr O O O O O", "tags": "00010011011110000011101100110101000001010110010010111111110011111000000011221221212122212111122122222211211112222122112211212112221121111212111211111111111111111111", "positions_angstrom": [[3.497, 2.172, 6.262], [4.709, 10.22, 8.589], [0.591, 2.062, 8.624], [7.518, 2.597, 9.46], [2.102, 1.363, 6.272], [1.678, 7.81, 5.164], [0.799, 2.075, 10.182], [2.806, 3.621, 10.96], [9.574, 1.588, 8.28], [8.524, 0.247, 10.434], [6.803, 4.023, 9.788], [9.199, 5.242, 11.459], [5.316, 7.663, 13.575], [1.025, 2.388, 5.607], [9.637, 4.157, 6.355], [4.038, 8.484, 5.816], [7.383, 0.137, 8.231], [5.687, 0.768, 6.422], [4.81, 8.082, 10.88], [4.105, 4.555, 11.277], [9.984, 6.146, 10.358], [10.448, 8.305, 8.897], [4.554, 1.02, 9.59], [7.774, 4.882, 10.78], [1.365, 6.654, 7.545], [8.922, 6.267, 7.976], [8.14, 8.06, 9.878], [2.361, 7.898, 9.817], [2.509, 8.99, 5.922], [2.896, 10.252, 18.074], [2.26, 10.498, 5.397], [3.112, 1.06, 10.343], [4.19, 7.248, 8.193], [8.236, 1.189, 9.099], [9.948, 6.637, 5.63], [6.011, 10.142, 7.564], [7.526, 5.428, 5.935], [3.873, 7.292, 9.798], [5.747, 3.474, 6.337], [9.602, 8.904, 11.935], [4.978, 2.168, 6.877], [9.023, 6.209, 12.783], [9.932, 3.842, 11.83], [4.911, 2.234, 8.52], [9.001, 5.64, 6.484], [5.474, 3.838, 10.703], [5.216, 6.1, 6.297], [1.629, 1.094, 7.821], [0.136, 2.961, 13.014], [0.963, 3.523, 7.984], [5.439, 8.641, 12.274], [9.349, 7.163, 9.246], [5.296, 1.039, 12.447], [2.16, 2.172, 11.066], [5.449, 7.74, 15.231], [3.851, 5.777, 10.257], [6.991, 9.065, 11.983], [1.371, 1.942, 12.505], [6.573, 4.87, 8.39], [2.074, 9.091, 7.475], [6.579, 1.411, 13.33], [5.61, 0.98, 10.816], [9.041, 8.657, 14.653], [4.091, 1.992, 12.903], [8.292, 9.241, 11.004], [6.244, 4.941, 6.783], [4.938, 7.596, 6.825], [1.471, 7.997, 8.47], [6.199, 8.6, 7.097], [1.042, 6.544, 5.946], [1.518, 5.007, 5.662], [0.704, 3.779, 6.382], [9.654, 3.729, 19.76], [9.826, 9.873, 18.122], [6.372, 6.504, 22.02], [9.872, 3.981, 21.831], [0.718, 5.955, 18.095], [8.122, 5.389, 22.313], [8.118, 9.268, 23.766], [0.174, 7.341, 19.465], [6.372, 3.98, 21.829], [8.16, 5.131, 20.306], [2.872, 6.504, 22.022], [0.774, 4.007, 14.048], [4.621, 5.39, 22.312], [1.12, 0.141, 22.298], [8.125, 6.829, 23.833], [9.612, 7.044, 17.007], [9.871, 1.261, 22.012], [4.877, 5.765, 20.194], [8.28, 0.01, 20.207], [8.421, 4.341, 15.508], [2.972, 5.585, 18.163], [4.619, 9.269, 23.77], [4.622, 6.828, 23.836], [10.359, 1.954, 19.107], [6.369, 9.232, 21.817], [4.62, 4.015, 23.782], [9.872, 6.507, 22.011], [4.619, 1.573, 23.827], [9.872, 9.235, 21.815], [6.372, 7.979, 23.403], [5.67, 7.911, 20.031], [4.769, 3.127, 19.638], [2.872, 9.23, 21.816], [0.206, 8.343, 15.924], [9.379, 8.726, 19.758], [4.1, 7.059, 15.914], [6.564, 5.096, 17.89], [1.12, 5.389, 22.311], [9.872, 7.977, 23.398], [1.122, 4.015, 23.783], [1.121, 1.573, 23.829], [7.523, 7.917, 19.548], [2.872, 7.978, 23.403], [2.871, 1.256, 22.011], [1.056, 4.75, 19.923], [0.956, 0.754, 17.787], [9.872, 2.723, 23.41], [6.371, 2.722, 23.409], [5.061, 8.175, 18.059], [10.214, 3.394, 15.782], [8.12, 4.015, 23.785], [7.825, 2.743, 19.36], [2.87, 3.98, 21.827], [0.942, 10.126, 16.023], [0.765, 7.55, 14.088], [4.62, 0.14, 22.297], [1.117, 6.828, 23.833], [6.371, 1.256, 22.014], [7.995, 5.774, 16.757], [3.135, 4.188, 19.617], [8.121, 1.573, 23.831], [8.429, 1.05, 18.486], [9.44, 1.674, 16.757], [9.529, 4.672, 18.024], [2.524, 2.727, 18.345], [1.12, 9.268, 23.769], [4.953, 10.27, 17.33], [8.121, 0.143, 22.297], [4.143, 1.297, 16.297], [5.388, 9.334, 15.63], [6.414, 4.22, 19.624], [2.871, 2.722, 23.407], [2.618, 0.605, 14.287], [2.488, 5.605, 14.548], [6.76, 0.474, 17.549], [8.132, 0.459, 14.842], [1.303, 10.324, 20.074], [9.689, 7.769, 13.27], [6.768, 6.932, 15.663], [1.777, 7.504, 16.985], [3.115, 2.734, 16.668], [3.047, 7.794, 19.421], [3.856, 3.952, 15.754], [0.964, 4.821, 16.427], [3.47, 7.241, 17.663], [2.846, 9.507, 19.772], [5.658, 3.619, 14.161], [4.671, 10.003, 12.74], [1.528, 2.077, 16.142], [4.621, 9.89, 20.099], [9.693, 2.122, 14.01], [4.206, 4.968, 12.804]]}, "structure_after_r2SCAN": {"cell_angstrom": [10.5, 10.5, 29.0], "elements": "O O Si O Si O O O O O Si Si O O O O O O O Si O O Si O O O O O Si O O O O Si O Si O Si O O Si O O O Si O O O Si O Si Si Si Si Si O O O O O O O O O Si Si Si Si O Si O Si Hf O O O Hf Hf O O O O O O Hf Hf O O O O O O O O O O O O O O O Hf Hf O O Hf Hf O O Hf Hf O O O Hf O O Hf Hf Hf O Hf O O O O O Hf O O Hf Hf O Hf O O O O Hf Hf O O Hf Hf Sr Sr O Sr O Ge O O Ge O O O Ge Ge Sr O O O O O", "tags": "00010011011110000011101100110101000001010110010010111111110011111000000011221221212122212111122122222211211112222122112211212112221121111212111211111111111111111111", "positions_angstrom": [[3.497, 2.172, 6.262], [4.709, 10.22, 8.589], [0.591, 2.062, 8.624], [7.534, 2.601, 9.461], [2.102, 1.363, 6.272], [1.678, 7.81, 5.164], [0.836, 2.068, 10.17], [2.826, 3.64, 10.876], [9.574, 1.588, 8.28], [8.57, 0.247, 10.422], [6.814, 4.023, 9.774], [9.206, 5.228, 11.412], [5.37, 7.577, 13.378], [1.025, 2.388, 5.607], [9.637, 4.157, 6.355], [4.038, 8.484, 5.816], [7.383, 0.137, 8.231], [5.687, 0.768, 6.422], [4.86, 8.162, 10.774], [4.131, 4.547, 11.234], [10.009, 6.135, 10.331], [10.448, 8.305, 8.897], [4.57, 1.016, 9.572], [7.76, 4.914, 10.759], [1.365, 6.654, 7.545], [8.922, 6.267, 7.976], [8.155, 8.051, 9.884], [2.362, 7.892, 9.818], [2.509, 8.99, 5.922], [3.085, 10.046, 17.819], [2.26, 10.498, 5.397], [3.134, 1.043, 10.318], [4.19, 7.248, 8.193], [8.236, 1.189, 9.099], [9.948, 6.637, 5.63], [6.011, 10.142, 7.564], [7.526, 5.428, 5.935], [3.884, 7.313, 9.782], [5.747, 3.474, 6.337], [9.654, 8.893, 11.931], [4.978, 2.168, 6.877], [9.044, 6.18, 12.746], [9.896, 3.793, 11.71], [4.911, 2.234, 8.52], [9.001, 5.64, 6.484], [5.49, 3.81, 10.678], [5.216, 6.1, 6.297], [1.629, 1.094, 7.821], [0.129, 2.929, 12.89], [0.963, 3.523, 7.984], [5.499, 8.656, 12.176], [9.357, 7.16, 9.238], [5.316, 1.054, 12.382], [2.214, 2.18, 11.031], [5.559, 7.601, 15.015], [3.907, 5.813, 10.272], [7.055, 9.103, 11.972], [1.417, 1.954, 12.453], [6.573, 4.87, 8.39], [2.074, 9.091, 7.475], [6.59, 1.464, 13.25], [5.655, 0.959, 10.766], [9.084, 8.584, 14.643], [4.078, 1.983, 12.771], [8.353, 9.241, 10.989], [6.244, 4.941, 6.783], [4.938, 7.596, 6.825], [1.471, 7.997, 8.47], [6.199, 8.6, 7.097], [1.042, 6.544, 5.946], [1.518, 5.007, 5.662], [0.704, 3.779, 6.382], [9.806, 3.486, 19.466], [10.026, 9.584, 17.762], [6.538, 6.245, 21.714], [10.038, 3.722, 21.524], [0.853, 5.767, 17.875], [8.288, 5.129, 22.006], [8.284, 9.009, 23.46], [0.43, 7.144, 19.316], [6.538, 3.72, 21.522], [8.318, 4.887, 19.993], [3.038, 6.244, 21.715], [0.713, 4.024, 13.901], [4.787, 5.13, 22.006], [1.286, -0.118, 21.992], [8.291, 6.57, 23.526], [9.706, 6.866, 16.932], [10.037, 1.001, 21.706], [5.044, 5.51, 19.903], [8.475, -0.271, 19.892], [8.5, 4.216, 15.291], [3.133, 5.415, 17.924], [4.785, 9.01, 23.464], [4.788, 6.569, 23.529], [10.516, 1.712, 18.862], [6.535, 8.973, 21.51], [4.786, 3.756, 23.475], [10.038, 6.247, 21.704], [4.786, 1.314, 23.52], [10.038, 8.976, 21.508], [6.538, 7.719, 23.096], [5.827, 7.668, 19.734], [4.906, 2.883, 19.306], [3.038, 8.97, 21.51], [0.246, 8.322, 15.915], [9.549, 8.456, 19.425], [4.178, 6.981, 15.683], [6.68, 4.851, 17.612], [1.286, 5.13, 22.005], [10.038, 7.717, 23.091], [1.288, 3.756, 23.477], [1.287, 1.313, 23.523], [7.676, 7.646, 19.236], [3.038, 7.719, 23.097], [3.037, 0.996, 21.704], [1.205, 4.51, 19.644], [1.207, 0.638, 17.531], [10.038, 2.463, 23.104], [6.537, 2.462, 23.102], [5.235, 7.988, 17.794], [10.298, 3.28, 15.646], [8.286, 3.756, 23.478], [7.982, 2.488, 19.081], [3.036, 3.72, 21.521], [1.222, 9.992, 15.826], [0.812, 7.509, 14.036], [4.786, -0.12, 21.99], [1.283, 6.568, 23.526], [6.537, 0.997, 21.708], [8.092, 5.63, 16.538], [3.286, 3.964, 19.309], [8.287, 1.314, 23.524], [8.613, 0.816, 18.202], [9.609, 1.475, 16.522], [9.678, 4.403, 17.708], [2.637, 2.482, 18.061], [1.286, 9.008, 23.462], [5.11, 10.13, 17.074], [8.287, -0.117, 21.991], [4.273, 1.131, 16.042], [5.616, 9.186, 15.414], [6.565, 3.949, 19.327], [3.037, 2.462, 23.1], [2.64, 0.417, 14.024], [2.522, 5.524, 14.4], [6.919, 0.341, 17.271], [8.127, 0.373, 14.65], [1.482, 10.127, 19.792], [9.745, 7.721, 13.243], [6.834, 6.703, 15.398], [1.867, 7.348, 16.806], [3.256, 2.582, 16.368], [3.253, 7.6, 19.183], [4.021, 3.867, 15.594], [1.178, 4.616, 16.268], [3.593, 7.086, 17.428], [3.028, 9.311, 19.508], [5.849, 3.694, 14.036], [4.732, 9.999, 12.698], [1.662, 1.96, 15.841], [4.795, 9.714, 19.827], [9.727, 2.037, 13.868], [4.251, 4.934, 12.762]]}, "run_times": ["melt and quench of 2 cells with the learned potential PET-MAD, 64 runs (164 atoms): 3,518 to 6,139 s each on 4 vCPUs (AMD EPYC).", "r²SCAN relaxation, 128 runs (164 atoms): 112 to 991 s each on 16 vCPUs (AMD EPYC, Intel Xeon).", "HSE06 single point, 4 runs (164 atoms): 433 to 729 s each on 16 vCPUs (AMD EPYC, Intel Xeon)."]}